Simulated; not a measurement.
{"material": "amorphous SiO₂/largely crystalline HfO₂ with an oxide layer of 75% Mo and 25% Ge", "family": "dipole layers between amorphous silica and largely crystalline hafnia", "design": {"dopant": "Ge", "codopant": "Mo", "share": 75}, "added_cations_1e14_per_cm2": {"Ge": 1.81, "Mo": 5.44}, "method": "Learned potentials made this structure. NEP89 quenched the two films, and PET-MAD relaxed them, and then, with every mass set to 25 u, melted the middle of the stack at 5000 K, held it at 3200 K for 4.5 ps, cooled it to 1400 K in 9 ps and then to 100 K, and relaxed it. r²SCAN at 500 eV (PAW, Γ point, dipole correction) then relaxed it for up to 12 steps, towards 0.12 eV/Å. Atoms tagged 0 stayed where the potentials put them, and those tagged 2 moved as one body. The undoped stacks' and crystalline oxides' values were calculated beforehand in the DFT code, with the same PAW files. A threshold shift is the vacuum step of a blank, which is the same stack with a layer of HfO₂, less this stack's.", "check_against_measurements": "This method missed its check: for six elements, differences between mean shifts were 0.32 V off, where 0.25 was allowed and predicting no change gives 0.44. That supports a large change's direction, and not its size. The other quantities are unchecked. No measured shift was compared for Ge. No measured shift was compared for Mo.", "limits": "There is no silicon channel, gate metal or fixed charge, and the layer was put at the interface by hand. The potentials have no explicit long-range electrostatics. PET-MAD's energies favour large dipoles more than r²SCAN's do, so it probably exaggerates differences between layers. The slab's free faces can set its gap. The melt's height is fixed by an assumed volume for each oxide, which the added thickness mostly repeats.", "note": "This is one small glass. Its step scatters from glass to glass by 0.6 to 1.2 V, depending on the layer, so only the mean of many is a prediction. A state's shares are as the DFT code divides it among the atoms, and another division would give other shares.", "zero_of_the_shifts": "The blank only adds HfO₂ to HfO₂, which should shift nothing, yet its vacuum step lies 0.26 ± 0.05 V from that of the stack with no layer, for an unknown cause. So the zero of these shifts is unsure by about that much, and those from the blank were mostly more negative than the measured ones. This layer's mean shift is negative from the blank and positive from the stack with no layer, so the calculation doesn't show which way it moves a threshold.", "threshold_shift_of_all_cells_V": {"mean": -0.179, "standard_error": 0.084, "cells": 123, "mean_from_the_stack_with_no_layer": 0.086}, "r2SCAN": {"vacuum_step_hafnia_less_silica_eV": -1.342, "slab_gap_eV": 2.871, "highest_filled_state_shares": {"O": 0.96, "Si": 0.0, "Hf": 0.04, "Mo": 0.0, "Ge": 0.0}, "lowest_empty_state_shares": {"O": 0.4, "Si": 0.0, "Hf": 0.05, "Mo": 0.55, "Ge": 0.01}, "threshold_shift_V": 0.24, "largest_force_left_eV_per_angstrom": 0.236, "dopants": {"Ge": {"effective_coordination_number": 3.92, "oxygen_bond_angstrom": 1.752, "share_of_its_oxygens_on_Si": 0.25, "share_of_its_oxygens_on_Hf": 0.62}, "Mo": {"effective_coordination_number": 3.82, "oxygen_bond_angstrom": 1.773, "share_of_its_oxygens_on_Si": 0.12, "share_of_its_oxygens_on_Hf": 0.54}}, "Si_O_Si_bridges": 45, "oxygens_on_one_Si": 6, "O_O_bonds": 0}, "structure_from_the_learned_potentials": {"cell_angstrom": [10.5, 10.5, 30.0], "elements": "O Si O Si O O Si Si O Si O Si O O O O Si O O O O Si Si O O O Si O O O O O Si O O O O Si O O O O Si O O Si Si Si O O O Si O O Si O O O O O O Si Si O O O O O Si Si Si Si O O O O O Hf O Hf O Hf O O O O Hf O O O Hf O O O Hf Hf O O O O O Hf O O O Hf O O O O O Hf Hf Hf Hf Hf Hf O O Hf O O O O Hf Hf O Hf O O Hf O Hf O O O O Hf Hf Hf O O O O Mo Ge O O O O O O O O Ge O Mo Mo O O O O O O O O O O Mo O Mo O O Mo", "tags": "110001111000001110101000011001101010100010010100000011001001111111111100121211121111221212211211111221221222122112122122212212122222111122121211111111111111111111111111111111", "positions_angstrom": [[8.027, 1.326, 11.627], [5.082, 2.22, 12.247], [5.775, 4.204, 5.368], [0.482, 7.724, 6.011], [7.397, 4.171, 7.377], [3.065, 3.656, 9.692], [5.446, 10.011, 10.778], [9.116, 1.062, 12.801], [5.399, 6.775, 10.721], [7.151, 4.893, 5.931], [1.87, 5.605, 8.246], [2.647, 4.184, 8.256], [4.549, 8.046, 6.269], [10.038, 4.964, 7.242], [7.052, 2.597, 9.474], [5.68, 9.02, 12.08], [6.494, 6.539, 9.577], [0.224, 9.252, 5.466], [7.664, 7.674, 9.506], [6.677, 8.81, 7.382], [5.104, 1.026, 11.154], [1.114, 0.074, 5.919], [10.056, 5.0, 5.611], [2.691, 8.866, 8.172], [0.391, 0.531, 7.287], [2.087, 5.086, 11.565], [2.506, 3.541, 11.191], [0.072, 7.45, 7.586], [1.223, 1.496, 5.138], [10.101, 5.786, 9.737], [10.001, 1.18, 9.552], [8.544, 4.627, 5.107], [2.604, 9.058, 9.758], [0.797, 4.043, 5.131], [1.347, 2.412, 11.06], [3.434, 2.932, 5.422], [6.69, 10.032, 9.73], [5.918, 7.465, 6.9], [4.088, 4.281, 7.521], [10.306, 6.548, 5.129], [1.074, 7.14, 12.758], [8.363, 1.619, 7.472], [0.286, 5.98, 8.267], [5.161, 1.437, 13.692], [2.669, 10.062, 5.972], [5.15, 7.471, 12.147], [9.507, 0.617, 8.095], [7.537, 9.067, 8.727], [5.611, 6.534, 8.192], [2.092, 7.518, 5.959], [8.942, 9.605, 8.199], [4.738, 3.371, 6.325], [6.336, 3.208, 11.945], [8.912, 3.726, 11.12], [7.131, 2.637, 7.862], [1.788, 3.089, 7.384], [7.445, 5.343, 10.079], [5.706, 2.26, 7.095], [6.842, 6.506, 5.963], [0.447, 2.857, 16.144], [4.138, 9.359, 10.126], [7.595, 2.755, 10.991], [2.241, 6.708, 11.746], [2.111, 7.641, 10.414], [3.73, 3.086, 12.138], [10.433, 0.479, 12.066], [3.316, 4.133, 15.378], [1.674, 10.315, 10.19], [0.653, 0.978, 10.697], [8.929, 5.32, 10.784], [1.808, 2.898, 5.747], [3.081, 8.616, 6.606], [0.299, 10.282, 19.232], [1.99, 9.005, 24.889], [0.057, 2.669, 19.367], [5.49, 9.003, 24.885], [8.388, 0.98, 18.724], [0.271, 6.578, 20.748], [9.002, 5.68, 21.35], [3.741, 2.606, 24.452], [2.109, 2.611, 20.809], [3.798, 1.423, 20.749], [2.534, 3.522, 17.716], [9.986, 7.634, 17.8], [3.743, 4.075, 23.061], [7.242, 4.074, 23.07], [6.209, 4.328, 19.684], [1.999, 6.562, 24.834], [0.344, 5.39, 19.216], [0.24, 4.078, 23.073], [7.24, 2.601, 24.456], [6.634, 8.352, 17.91], [5.371, 0.079, 21.262], [8.99, 6.561, 24.841], [3.742, 6.757, 20.688], [0.42, 1.221, 20.78], [2.016, 0.02, 21.217], [2.783, 0.053, 13.145], [2.038, 5.396, 21.253], [1.994, 3.754, 24.881], [7.244, 1.349, 22.87], [3.846, 5.0, 17.185], [3.748, 6.604, 22.875], [0.233, 1.352, 22.875], [7.216, 6.002, 19.388], [5.493, 5.193, 23.358], [0.238, 9.324, 23.076], [7.243, 6.602, 22.879], [1.939, 7.869, 20.426], [3.739, 9.324, 23.069], [8.988, 3.753, 24.889], [9.155, 3.523, 15.321], [1.773, 4.119, 19.462], [3.742, 7.855, 24.462], [2.19, 9.484, 19.16], [0.24, 7.857, 24.469], [8.99, 5.194, 23.365], [3.228, 0.602, 19.049], [5.492, 1.31, 24.821], [7.24, 7.854, 24.466], [3.739, 1.349, 22.87], [9.035, 0.547, 21.239], [7.242, 9.321, 23.071], [5.492, 6.56, 24.835], [9.038, 9.46, 18.796], [0.239, 2.606, 24.459], [7.825, 3.064, 19.978], [5.491, 10.437, 23.352], [0.242, 6.604, 22.884], [8.988, 9.005, 24.893], [1.989, 10.441, 23.358], [5.488, 3.752, 24.882], [7.608, 7.16, 20.853], [5.571, 7.831, 20.696], [7.441, 4.818, 15.046], [7.422, 9.374, 20.123], [1.988, 1.314, 24.826], [8.989, 10.441, 23.359], [7.084, 1.079, 20.553], [1.993, 5.194, 23.359], [3.967, 8.4, 18.948], [8.986, 1.311, 24.832], [5.436, 2.526, 20.489], [5.251, 5.296, 21.195], [6.517, 6.334, 14.998], [8.948, 2.692, 18.642], [9.324, 2.37, 13.699], [8.5, 10.366, 13.787], [9.416, 8.028, 20.287], [3.028, 1.113, 15.807], [5.412, 4.141, 17.919], [1.681, 9.019, 17.114], [7.545, 7.623, 15.374], [9.059, 6.194, 12.182], [10.222, 6.415, 13.529], [4.195, 9.047, 14.79], [5.699, 9.094, 19.123], [3.897, 0.17, 14.401], [3.379, 5.58, 19.09], [6.206, 10.25, 15.736], [5.116, 6.309, 16.091], [5.852, 0.313, 18.784], [8.024, 1.728, 15.817], [3.61, 7.176, 12.482], [1.785, 6.29, 16.672], [6.004, 6.654, 13.267], [10.218, 5.012, 14.496], [10.318, 7.652, 14.91], [2.14, 2.761, 15.532], [8.92, 9.721, 16.744], [7.867, 0.024, 15.529], [8.724, 3.731, 17.324], [1.778, 2.603, 13.902], [0.697, 7.635, 16.538]]}, "structure_after_r2SCAN": {"cell_angstrom": [10.5, 10.5, 30.0], "elements": "O Si O Si O O Si Si O Si O Si O O O O Si O O O O Si Si O O O Si O O O O O Si O O O O Si O O O O Si O O Si Si Si O O O Si O O Si O O O O O O Si Si O O O O O Si Si Si Si O O O O O Hf O Hf O Hf O O O O Hf O O O Hf O O O Hf Hf O O O O O Hf O O O Hf O O O O O Hf Hf Hf Hf Hf Hf O O Hf O O O O Hf Hf O Hf O O Hf O Hf O O O O Hf Hf Hf O O O O Mo Ge O O O O O O O O Ge O Mo Mo O O O O O O O O O O Mo O Mo O O Mo", "tags": "110001111000001110101000011001101010100010010100000011001001111111111100121211121111221212211211111221221222122112122122212212122222111122121211111111111111111111111111111111", "positions_angstrom": [[7.976, 1.274, 11.541], [5.047, 2.183, 12.283], [5.775, 4.204, 5.368], [0.482, 7.724, 6.011], [7.397, 4.171, 7.377], [3.068, 3.635, 9.684], [5.404, 10.012, 10.783], [9.045, 0.997, 12.721], [5.457, 6.809, 10.741], [7.151, 4.893, 5.931], [1.87, 5.605, 8.246], [2.647, 4.184, 8.256], [4.549, 8.046, 6.269], [10.038, 4.964, 7.242], [7.012, 2.593, 9.462], [5.606, 9.058, 12.121], [6.507, 6.541, 9.565], [0.224, 9.252, 5.466], [7.694, 7.655, 9.469], [6.677, 8.81, 7.382], [5.072, 1.03, 11.138], [1.114, 0.074, 5.919], [10.056, 5.0, 5.611], [2.691, 8.866, 8.172], [0.391, 0.531, 7.287], [2.071, 5.044, 11.547], [2.498, 3.505, 11.178], [0.072, 7.45, 7.586], [1.223, 1.496, 5.138], [10.099, 5.748, 9.726], [9.993, 1.175, 9.547], [8.544, 4.627, 5.107], [2.584, 9.023, 9.764], [0.797, 4.043, 5.131], [1.343, 2.375, 11.027], [3.434, 2.932, 5.422], [6.661, 9.986, 9.748], [5.918, 7.465, 6.9], [4.088, 4.281, 7.521], [10.306, 6.548, 5.129], [1.081, 7.003, 12.842], [8.363, 1.619, 7.472], [0.286, 5.98, 8.267], [5.145, 1.433, 13.717], [2.669, 10.062, 5.972], [5.153, 7.483, 12.165], [9.507, 0.617, 8.095], [7.537, 9.067, 8.727], [5.611, 6.534, 8.192], [2.092, 7.518, 5.959], [8.942, 9.605, 8.199], [4.738, 3.371, 6.325], [6.303, 3.179, 11.945], [8.873, 3.697, 11.104], [7.131, 2.637, 7.862], [1.788, 3.089, 7.384], [7.429, 5.314, 10.03], [5.706, 2.26, 7.095], [6.842, 6.506, 5.963], [0.109, 2.664, 16.033], [4.113, 9.328, 10.133], [7.545, 2.736, 10.979], [2.232, 6.656, 11.771], [2.084, 7.621, 10.455], [3.694, 3.059, 12.158], [10.397, 0.444, 12.043], [2.846, 4.163, 15.241], [1.64, 10.269, 10.182], [0.644, 0.948, 10.684], [8.904, 5.285, 10.74], [1.808, 2.898, 5.747], [3.081, 8.616, 6.606], [-0.153, 10.288, 19.098], [1.522, 9.002, 24.755], [-0.41, 2.672, 19.275], [5.022, 9.0, 24.751], [7.964, 0.949, 18.58], [-0.203, 6.554, 20.606], [8.531, 5.667, 21.208], [3.273, 2.603, 24.318], [1.662, 2.588, 20.657], [3.346, 1.417, 20.63], [2.109, 3.51, 17.591], [9.679, 7.711, 17.681], [3.275, 4.072, 22.927], [6.774, 4.071, 22.936], [5.729, 4.31, 19.558], [1.531, 6.559, 24.7], [-0.1, 5.384, 19.06], [-0.228, 4.075, 22.939], [6.771, 2.598, 24.322], [6.024, 8.352, 17.736], [4.913, 0.058, 21.118], [8.521, 6.558, 24.707], [3.283, 6.757, 20.553], [-0.046, 1.211, 20.653], [1.554, 0.012, 21.081], [2.893, 0.133, 13.02], [1.568, 5.375, 21.111], [1.526, 3.751, 24.747], [6.776, 1.346, 22.736], [3.413, 4.982, 17.057], [3.28, 6.6, 22.741], [-0.236, 1.349, 22.741], [6.743, 5.987, 19.243], [5.025, 5.19, 23.224], [-0.23, 9.321, 22.942], [6.775, 6.599, 22.745], [1.455, 7.855, 20.323], [3.271, 9.32, 22.935], [8.52, 3.75, 24.755], [8.876, 3.464, 15.206], [1.326, 4.116, 19.333], [3.273, 7.852, 24.328], [1.728, 9.47, 19.063], [-0.228, 7.854, 24.335], [8.522, 5.19, 23.231], [2.836, 0.533, 18.937], [5.023, 1.306, 24.687], [6.772, 7.851, 24.332], [3.271, 1.346, 22.736], [8.57, 0.52, 21.1], [6.774, 9.318, 22.937], [5.024, 6.556, 24.701], [8.605, 9.443, 18.661], [-0.23, 2.602, 24.325], [7.348, 3.04, 19.812], [5.023, 10.434, 23.218], [-0.226, 6.601, 22.75], [8.52, 9.002, 24.759], [1.52, 10.438, 23.224], [5.02, 3.748, 24.748], [7.127, 7.147, 20.706], [5.11, 7.844, 20.563], [7.033, 4.473, 14.817], [6.96, 9.35, 19.942], [1.52, 1.31, 24.692], [8.52, 10.438, 23.225], [6.623, 1.057, 20.405], [1.525, 5.191, 23.225], [3.47, 8.354, 18.86], [8.518, 1.308, 24.698], [4.975, 2.524, 20.39], [4.793, 5.303, 21.066], [6.312, 6.085, 15.002], [8.503, 2.66, 18.513], [9.174, 2.295, 13.636], [8.404, 10.292, 13.685], [8.946, 8.004, 20.133], [2.84, 1.147, 15.684], [4.961, 4.081, 17.794], [1.311, 9.135, 16.962], [7.455, 7.067, 15.738], [9.018, 6.198, 12.105], [10.106, 6.395, 13.489], [3.614, 8.994, 14.929], [5.188, 9.117, 18.995], [3.814, 0.108, 14.433], [2.959, 5.561, 18.969], [5.866, 10.001, 15.261], [4.794, 6.121, 15.919], [5.44, 0.34, 18.644], [7.569, 1.684, 15.626], [3.622, 7.108, 12.48], [1.503, 6.382, 16.605], [6.061, 6.801, 13.324], [9.915, 5.027, 14.507], [10.068, 7.712, 14.765], [1.806, 2.696, 15.407], [8.428, 9.679, 16.591], [7.522, -0.004, 15.292], [8.36, 3.672, 17.167], [1.464, 2.487, 13.78], [0.397, 7.708, 16.424]]}, "run_times": ["melt and quench of 2 cells with the learned potential PET-MAD, 64 runs (174 atoms): 3,781 to 7,024 s each on 4 vCPUs (AMD EPYC, Intel Xeon).", "r²SCAN relaxation, 128 runs (174 atoms): 132 to 1,080 s each on 16 vCPUs (AMD EPYC, Intel Xeon).", "HSE06 single point, 3 runs (174 atoms): 662 to 1,084 s each on 16 vCPUs (AMD EPYC, Intel Xeon)."]}